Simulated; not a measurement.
{"material": "amorphous Zn₅₂Ge₂₈W₂₀ oxide", "nominal_atomic_percent": {"Ge": 10.45, "O": 62.69, "W": 7.46, "Zn": 19.4}, "how_its_cells_were_made": "The learned potential PET-MAD-S 1.6 cooled 6 melts of about 100 atoms (starting temperature 3000 to 3400 K) at 65 to 76 K/ps, with its pressure corrected to DFT's, to 45% of their starting temperature, and then to 300 K in a few ps. VASP, in r²SCAN+rVV10 without spin, then relaxed each glass's atoms and volume at 0 K. Springs kept the hot anions from pairing. So fast a quench leaves more disorder than a real glass has, and the composition may really crystallise or unmix.", "cell": "Number 3 of 6. One cell's values scatter about the glass's.", "atoms_in_the_cell": {"Ge": 11, "O": 62, "W": 7, "Zn": 19}, "structure": {"method": "A learned potential's quench, last relaxed in r²SCAN+rVV10 by our DFT code.", "cubic_cell_side_angstrom": 10.836, "positions_angstrom": {"Ge": [[10.63, 5.37, 0.69], [5.71, 6.47, 1.22], [2.87, 9.89, 6.54], [6.55, 3.36, 7.39], [4.03, 5.16, 3.37], [0.28, 0.66, 3.1], [0.33, 8.34, 1.82], [10.16, 3.51, 3.36], [7.78, 8.62, 6.22], [1.57, 4.72, 5.22], [10.3, 7.58, 4.88]], "O": [[4.88, 3.36, 6.82], [0.39, 1.25, 0.01], [2.67, 3.28, 5.38], [10.4, 8.7, 3.45], [8.38, 7.66, 9.63], [7.11, 9.89, 7.17], [3.59, 1.41, 3.56], [5.96, 2.83, 10.82], [9.05, 0.75, 5.8], [1.66, 4.95, 7.0], [9.76, 5.74, 7.58], [4.25, 5.43, 1.6], [0.53, 2.37, 2.82], [2.37, 8.3, 7.59], [7.56, 9.06, 1.53], [4.82, 9.58, 3.06], [9.31, 5.26, 10.33], [5.93, 1.64, 5.05], [0.29, 2.42, 6.63], [3.69, 0.75, 6.17], [8.71, 2.59, 0.36], [2.0, 7.87, 2.08], [4.34, 6.25, 7.37], [8.48, 0.19, 10.17], [0.65, 0.36, 4.8], [2.52, 9.71, 10.26], [4.88, 3.8, 3.97], [9.64, 4.57, 2.06], [10.58, 8.34, 8.43], [10.17, 6.86, 1.65], [5.07, 8.08, 1.03], [1.52, 10.58, 2.29], [7.73, 3.74, 6.14], [3.58, 3.97, 9.53], [5.18, 10.68, 0.26], [7.31, 7.05, 6.85], [1.27, 4.52, 0.82], [2.28, 5.21, 3.65], [6.68, 6.47, 2.69], [7.26, 8.87, 4.53], [9.47, 0.31, 2.62], [9.01, 6.44, 4.53], [1.37, 10.6, 7.26], [10.63, 9.27, 0.48], [2.7, 9.26, 4.93], [5.59, 8.09, 9.04], [3.28, 6.92, 9.9], [9.57, 8.73, 6.01], [10.06, 3.04, 8.98], [8.6, 2.79, 3.57], [10.03, 0.54, 8.28], [10.74, 4.27, 4.83], [3.25, 1.89, 0.67], [6.7, 0.61, 2.39], [6.84, 1.68, 7.84], [0.53, 6.55, 10.11], [4.32, 1.27, 8.9], [0.99, 6.82, 5.14], [6.91, 4.56, 8.59], [4.4, 9.45, 7.35], [6.55, 5.8, 10.75], [4.29, 6.74, 4.14]], "W": [[5.93, 10.0, 1.66], [10.71, 0.75, 6.48], [9.91, 6.83, 9.05], [4.21, 2.21, 5.0], [3.99, 7.66, 8.35], [4.34, 2.42, 10.22], [9.76, 1.62, 10.02]], "Zn": [[1.23, 9.34, 8.97], [6.77, 6.56, 8.85], [7.56, 4.13, 10.43], [8.78, 9.2, 0.0], [8.04, 0.2, 8.26], [2.47, 7.52, 4.05], [0.03, 4.11, 7.64], [5.38, 0.34, 7.43], [3.19, 8.32, 0.54], [2.76, 5.26, 10.83], [5.79, 7.85, 3.92], [2.09, 0.36, 0.49], [8.56, 6.15, 2.66], [8.16, 1.74, 1.99], [3.09, 10.41, 3.46], [7.77, 2.06, 5.12], [8.28, 5.54, 6.11], [3.47, 4.43, 7.55], [8.53, 9.63, 3.29]]}}, "density": {"method": "The volume that VASP's r²SCAN+rVV10 gave after the learned potential's quench.", "known_error": "It was 4% from the measured density (root mean square) in 45 oxide glasses and dense films.", "g_per_cm3": 5.64}, "thermal_conductivity": {"method": "Calculated by the harmonic theory of Allen and Feldman, in r²SCAN+rVV10 without spin, by our plane-wave PAW DFT code. That relaxed the cell's atoms again at its volume, to 0.003 eV/Å, and found its force constants by perturbation theory, at 500 eV and Γ. They were interpolated to 4×4×4 wavevectors, with the long-ranged forces of the Born charges. A mode's diffusivity sums its couplings to the others by the heat flux, and we gave that sum's delta function a Gaussian's standard deviation of 1 meV, which is four spacings of the lower half of the modes. The modes have Bose–Einstein statistics, and the structure is frozen at every temperature. Anharmonicity, the long free paths of sound waves, any electrons' heat and a film's interfaces are left out.", "known_error": "It usually reads low, and it failed its check on films. For about 55 bulk oxide glasses at room temperature, it gave a median 0.8 of the measured value, and 0.65 to 1.1 for eight in ten. About a quarter of those were measured as diffusivities, which we multiplied by our own heat capacities. For 19 oxide and nitride films the median was 0.8 too, but that range was 0.5 to 1.6, and it predicted the changes between one laboratory's films no better than assuming none. In–Zn and In–Ga–Zn oxides read 0.45 to 0.75, and no oxide of Hf or Zr could be checked. Other temperatures are nearly unchecked, and the cold values can be much lower still, as Si₃N₄'s was at 100 K.", "at_300_k_w_per_m_k": 0.62, "along_x_y_and_z_at_300_k_w_per_m_k": [0.618, 0.66, 0.584], "by_temperature_w_per_m_k": {"100 K": 0.376, "150 K": 0.477, "200 K": 0.541, "250 K": 0.587, "300 K": 0.62, "400 K": 0.664, "500 K": 0.69, "600 K": 0.706}}, "dielectric_response": {"method": "Perturbation theory in r²SCAN+rVV10 by our DFT code, on a shifted 2×2×2 mesh, with the ions' part from the harmonic modes at Γ. One soft mode can dominate that part in a cell.", "known_error": "These weren't themselves checked against measurements. In 356 oxide cells both constants were a median 2% above those of a method in VASP, whose static constant erred by about 25% against measured oxides. That one was 1.6 to 1.8 times too high for five of nine films with much La or Zr, and only 0.4 to 0.6 of the four highest measured constants, those of Nb₂O₅, SrTa₂O₆, LaLuO₃ and a bismuth borate.", "electronic_dielectric_constant": 3.65, "static_dielectric_constant": 11.8, "mean_born_charges_e": {"Ge": 3.47, "O": -1.88, "W": 5.05, "Zn": 2.26}}, "run_times": ["r²SCAN+rVV10 relaxation, perturbation theory with a field and Allen–Feldman sums in our DFT code (99 atoms): 535 s on 16 vCPUs (AMD EPYC)."]}